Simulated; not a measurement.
{"formula": "Np3PN6", "space_group": "Cmc2_1", "property": "band gap", "method": {"name": "HSE06, without phonons or spin–orbit coupling", "program": "dft", "known_error": "We have no test on such magnets, and in our tests on four magnetic dioxides of actinides HSE06 missed the measured gap by 0.3 eV on average."}, "notes": ["The least direct gap is taken within one spin.", "HSE06's band edges were sought on its k-mesh, at points where the ground state's bands lie at or near their edges, and where its own levels pointed to a narrower gap. So a place that symmetry doesn't fix is usually taken from those bands, and is only rough.", "Spin–orbit coupling, which is left out, splits a partly filled f shell, and may change this gap markedly.", "Coordinates of k are in the reciprocal axes of the conventional cell.", "The remaining notes are on the crystal's structure and ground state.", "A partly filled 5f shell has several states in r²SCAN, and a calculation can end in one that is up to 0.1 eV per atom above the lowest, with another gap and another ranking of the magnetic orders.", "The ground state's moments on neptunium are the spins alone, without the orbital moments that spin–orbit coupling brings. The real moments on neptunium, and their order, may be quite different, or they may vanish.", "r²SCAN puts the filled 5f levels of neptunium too high and the empty ones too low, so the real gap may be much wider than r²SCAN's.", "r²SCAN can choose the wrong magnetic order, or give one to a crystal that really has none."], "caution": "The crystal's structure or ground state is in some doubt; see the notes after the results.", "structure": {"cell": {"a": 8.908, "b": 11.304, "c": 5.305}, "sites": [["Np", "4a", 0, 0.1071, 0], ["Np", "8b", 0.1951, 0.3923, 0.0212], ["P", "4a", 0, 0.3084, 0.5769], ["N", "4a", 0, 0.2941, 0.267], ["N", "4a", 0, 0.444, 0.6906], ["N", "8b", 0.1453, 0.2428, 0.7163], ["N", "8b", 0.1595, 0.0115, 0.2686]], "relaxed_in": "r²SCAN", "starting_structure": "a calculated one from the Open Quantum Materials Database"}, "values": {"band_gap_eV": 1.32, "gap_type": "indirect", "valence_top_at": "near k = (0.15, 0.18, 0)", "conduction_bottom_at": "zone-boundary point k = (0, 1, 0)", "least_direct_gap_eV": 1.49, "least_direct_gap_at": "near k = (0, 0.67, 0)", "band_gap_with_spin_orbit_eV": null}, "ground_state": {"method": "r²SCAN", "program": "dft", "energy_above_hull_meV_per_atom": 30, "band_gap_eV": 0.14, "band_gap_with_spin_orbit_eV": 0.13, "magnetic_order": "ferromagnetic"}, "notes_on_the_results": {"notes": ["Both edges belong to the majority spin.", "HSE06 with spin–orbit coupling isn't set up here for magnets. The change that the coupling makes in r²SCAN would leave a gap of 1.31 eV, but what it does to this partly filled shell there needn't hold in HSE06.", "The remaining notes are on the crystal's structure and ground state.", "A distortion to a lower symmetry strains the crystal by up to 0.6% and shifts atoms by up to 0.09 Å, which is averaged out in the structure that is given."]}, "run_times": {"this_property": ["HSE06 single point with band energies, 2 runs (20 atoms, 24 k-points, bands at 8 k-points, spin-polarised): 8.5 to 30 min each on 16 vCPUs.", "PBEsol+U single point, 2 runs (20 atoms, 12 k-points, spin-polarised): 48 s to 4.7 min each on 4 vCPUs (Intel Xeon).", "PBEsol+U search for the lowest filling of the orbitals (20 atoms, 12 k-points, spin-polarised, light settings): 6.7 min on 4 vCPUs (Intel Xeon).", "HSE06 single point with band energies, with its SCF unconverged (20 atoms, 24 k-points, bands at 8 k-points, spin-polarised): 3.7 min on 16 vCPUs (Intel Xeon).", "Together these used 12 vCPU-hours."]}}